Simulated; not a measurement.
{"formula": "MgRuSi", "space_group": "I4mm", "property": "optical response and colour of a metal", "method": {"name": "r²SCAN", "program": "dft", "known_error": "In our tests on 21 metals, its reflectance near 633 nm missed the measured one by 4 percentage points in the median, but by 19 to 28 in copper, TiN and AuAl₂, and in an earlier test by 38 in VN."}, "notes": ["The spectrum is that of independent particles, without local fields or spin–orbit coupling. The free electrons' damping isn't calculated, but taken as 0.1 eV. The transitions between bands are smeared by 0.1 eV, and their lifetimes, which would smooth peaks and dips, are left out.", "A reflectance is a flat surface's at normal incidence, and the colour is that of its mirror reflection in daylight. They and ε are means over polarisations. The film is free-standing and has that mean ε, and the sunlight is AM1.5G. The sphere is far smaller than the wavelength, and a value for a range is a mean over photon energy. The dip is the lowest clear local minimum from 390 to 750 nm, and its place is only rough."], "caution": "Some of these results are doubtful; see the notes after them.", "structure": {"cell": {"a": 3.081, "c": 9.199}, "sites": [["Mg", "2a", 0, 0, 0], ["Ru", "2a", 0, 0, 0.3091], ["Si", "2a", 0, 0, 0.6937]], "relaxed_in": "r²SCAN", "starting_structure": "a calculated one from the Open Quantum Materials Database"}, "values": {"unscreened_plasma_energy_of_free_electrons_eV": null, "polarisation_of_plasmon_and_onset": "none, as they are those of the mean ε", "lowest_plasmon_eV": null, "interband_onset_eV": 0.91, "reflectance_percent": {"450 nm": 49, "550 nm": 45, "633 nm": 52, "650 nm": 53}, "permittivity_at_633_nm": {"ε1": 12, "ε2": 23}, "dip_in_reflectance": {"wavelength_nm": 540, "reflectance_percent": 45}, "interband_ε2": {"0.5 eV": 0.0, "0.75 eV": 0.06, "1 eV": 2.7, "1.25 eV": 7.8, "1.5 eV": 16, "2 eV": 21, "3 eV": 19, "5 eV": 13}, "colour_CIELAB": {"L*": 74, "a*": 4, "b*": -2, "C*": 4}, "sunlight_absorbed_by_an_opaque_piece_percent": 52, "daylight_through_a_10_nm_film_percent": 24, "width_of_hyperbolic_range_eV": 0.0, "absorption_of_a_small_sphere_in_water_um2_per_um3": {"400 to 700 nm": 8.5, "700 to 1350 nm": 1.5}, "mean_interband_ε2_from_800_to_2500_nm": 5.1}, "ground_state": {"method": "r²SCAN", "program": "dft", "energy_above_hull_meV_per_atom": 43, "magnetic_order": "none"}, "notes_on_the_results": {"notes": ["In this method it is a semimetal, whose few free carriers depend on how the Fermi level is smeared. Their plasma energy comes out about 1.3 eV (1.2 across c and 1.6 along c), which is too rough to count as a value, and the plasmon gets none either.", "Up to 8 eV, the mean ε₂ of the transitions between bands has local peaks of 26 at 1.8 eV, 21 at 3.2 eV and 14 at 5.4 eV. It first reaches 1 at 0.91 eV.", "At 633 nm, depending on the polarisation, it reflects 49% across c and 56% along c, a contrast of 7 points.", "Between 0.5 and 5 eV, a small sphere of it in water absorbs with its most prominent peak at 4.00 eV, where its cross-section for each volume is 33 μm² per μm³ and ε is −1.8 + 11i for the polarisation that absorbs most. The sphere's plasmon needs ε₁ near −3.5 and a small ε₂.", "From 3.40 eV to 4.16 eV, ε₁ is negative for one polarisation and positive for another, and that is the widest of several such stretches. But to count as hyperbolic it has to be larger in size than ε₂ in both, and no such range is 0.05 eV wide. Within that stretch it comes nearest at 3.93 eV, where ε is 2.2 + 11i across c and −2.4 + 12i along c.", "The remaining notes are on the crystal's structure and ground state.", "The crystal lies 43 meV per atom above another structure of this formula, one from OQMD in space group Pnma."]}, "run_times": {"this_property": ["r²SCAN single point with independent-particle optics (3 atoms, 1,600 k-points, 800-point k-mesh for the optics, 35 bands, k·p interpolation between the k-points): 36 s on 4 vCPUs (Intel Xeon)."]}}